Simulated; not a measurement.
{"title": "On amorphous HfF₄, SiCl₄ hands one Cl to one Hf atom, and leaves with one of the surface's halogen atoms", "sort": "barrier of a ligand exchange", "process": "A model of a step in thermal atomic layer etching. Materials and reagents are varied systematically, so this pair needn't be a known or workable etch.", "equation": "F* + SiCl₄ → Cl* + SiFCl₃", "notation": "A star marks what is bound to the surface. Each gas is the one written molecule, though some would condense or form dimers, as those of Al and Ga do strongly.", "surface": "amorphous HfF₄. The reacting atom is one of the top Hf atoms, chosen for its low coordination. It starts with 6 F as neighbours, of which 2 F are terminal. Only paths that hand the ligand to that atom were searched.", "series": [{"series": "On fluorides and fluorinated surfaces, SiCl₄ hands one Cl to a metal atom, and leaves with one of the surface's halogen atoms", "what_changes": "the surface", "here": "amorphous HfF₄"}, {"series": "On surfaces of HfF₄, SiCl₄ hands one Cl to a metal atom, and leaves with one of the surface's halogen atoms", "what_changes": "the face or the site", "here": "amorphous HfF₄"}, {"series": "On amorphous HfF₄, a reagent hands one Cl to one Hf atom, and leaves with one of the surface's halogen atoms", "what_changes": "the reagent", "here": "SiCl₄"}, {"series": "On amorphous HfF₄, MCl₄ hands one Cl to one Hf atom, and leaves with one of the surface's halogen atoms", "what_changes": "the central atom M", "here": "Si"}, {"series": "On amorphous HfF₄, a compound of Si hands one Cl to one Hf atom, and leaves with one of the surface's halogen atoms", "what_changes": "the ligands that stay", "here": "SiCl₄"}, {"series": "On amorphous HfF₄, SiL₄ hands one L to one Hf atom, and leaves with one of the surface's halogen atoms", "what_changes": "the ligand L", "here": "Cl"}], "method": {"slab": "The slab is the lowest of 16 melts that were quenched within about 25 ps by the learned potential PET-MAD with D3(BJ). Both its sides were relaxed in r²SCAN+rVV10 before its lowest atoms were held. For this record DFT relaxed all but the 41 held atoms of the slab's 105 (Hf₂₁F₈₄), in a periodic cell of 11.80 by 11.80 Å at 90° (1.39 nm²) that is 27.5 Å high.", "dft": "Plane-wave PAW DFT, with a cutoff of 570 eV (around which the plane waves fade out), the Γ point alone, Gaussian smearing of 0.02 eV and a dipole correction. Each gas is one molecule in a box, at the same cutoff. Structures were converged on r²SCAN+rVV10's own forces, to 0.03 eV/Å unless a doubt says otherwise, by our optimiser, in which a learned potential only chooses the next point. Each energy is then a single point with a search for lower electronic states, magnetic ones included. The values in HSE06-D3(BJ), rev-vdW-DF2, RPBE and ωB97M-V are such single points on r²SCAN+rVV10's structures, and not those methods' own minima or saddles. RPBE has no dispersion term, so can put a state that dispersion binds, as it does a large adsorbed molecule, far too high. The values on a finer k-mesh are single points on the same structures.", "search": "Paths were searched with the potential PET-MAD (PET-MAD-S 1.6, learned from r²SCAN without spin), with D3(BJ) added. From 56 choices of reacting atoms it relaxed 224 poses with the bonds half made, tried to climb from 33 of them to saddles, and drove the bonds from 20 other starts, and found 44 paths, repeats included. The choices were of these sorts: Si goes to a terminal F of the same Hf atom; Si goes to a bridging F of the same Hf atom; Si goes to a bridging F that isn't bonded to that Hf atom; Si goes to a terminal F that isn't bonded to that Hf atom. 5 of the lowest paths were then tried in DFT. The record gives one that runs downhill from the gas if there is one, and otherwise the lowest, preferring those without side reactions. Each saddle has a negative curvature in DFT, and was followed down on both sides. A lower path, or another reaction altogether, may exist. Any barrier between the gas and the path's start wasn't searched for in DFT. Where a path's products lie above its saddle, it was ranked mostly by their energy in the potential. The potential also searched for deeper bound states, from about 30 starts in which the ligand had already passed. In r²SCAN+rVV10, none had a rise to the products over 0.1 eV above the path's largest.", "zero_point_terms": "They are harmonic, from the vibrations of 12 atoms at and around the reacting bonds, with all the others held.", "warnings": "The optimiser's points go through the program's interface for dynamics, which can warn of a trajectory's energy whenever the search jumps to an unrelated structure. A real change of electronic state at a given structure shows against its single point, and is then listed as a doubt."}, "known_errors": ["This sort missed our check against the temperatures at which chlorosilanes begin to exchange Cl for F on fluoride powders, which tests only an order. Over 14 cases, the path's highest point over the free reagent in r²SCAN+rVV10 put 16 of 22 like pairs (73%) in the measured order, where the mark was 75% and chance gives 50%. No other reagent or sort of surface was tested. Si(CH₃)₄, which doesn't react, lay above SiCl₄ on 5 of the 5 fluorides that have both values, where the mark was 5 of 6. No single step's measured barrier was found.", "A search with twice the effort and another seed led DFT to a highest saddle or a product over 0.1 eV lower in 8 of 28 repeated cases (by up to 1.19 eV), and to another sort of outcome in 3. On bare oxides alone, it found a lower one in 4 of 7. A finer k-mesh changed 14 cases' energies by 0.003 eV on average (0.4% of their mean size), and by at most 0.01.", "Molecules and crystals passed our check of the changes between like cases, against measured or tabulated enthalpies, which include the vibrations that these energies lack. r²SCAN+rVV10's mean errors, with their shares of the enthalpies' mean size, were 0.17 eV (5%) for 19 sublimations of halides, 0.10 eV (9%) for 13 gaseous dimers and adducts, 0.31 eV (33%) for 9 gas reactions that each exchange two to four F for Cl (half of it from InF₃ alone) and 0.33 eV (35%) for 4 reactions that form gaseous acetylacetonates. In the first two groups its values mostly lie above the enthalpies. On r²SCAN+rVV10's structures the four shares were 4, 8, 50 and 52% in HSE06-D3(BJ); 11, 10, 39 and 46% in rev-vdW-DF2; 43, 42, 41 and 53% in RPBE; 4, 5, 35 and 24% in ωB97M-V.", "Energies are electronic ones, extrapolated to no smearing, with no zero-point, thermal or entropy terms and no spin–orbit coupling. They hold for this slab and coverage, and the slab's size wasn't varied for this case."], "doubts": ["An amorphous surface has many unlike sites, and this is one site of one small model."], "reacting_bonds": {"site_and_mechanism": "Si goes to a terminal F of the same Hf atom", "bonds_to_form": ["Cl110–Hf101", "Si106–F58"], "bonds_to_break": ["Si106–Cl110"], "bonds_free_to_break_or_stay": ["F58–Hf101"]}, "outcome": "One saddle was found on the path.", "values": [{"quantity": "barrier", "definition": "The energy of the saddle less that of the adsorbed complex. The path itself starts 0.07 eV above the latter, and no barrier between those two was calculated.", "eV": {"r²SCAN+rVV10": 0.61, "HSE06-D3(BJ)": 0.72, "rev-vdW-DF2": 0.71, "RPBE": 1.03, "ωB97M-V": 0.66, "r²SCAN+rVV10 on a finer k-mesh": 0.61}, "agreement": "The slab's 4 methods with dispersion span 0.11 eV, or 18% of r²SCAN+rVV10's value.", "zero_point_term_to_add_eV": {"r²SCAN+rVV10": 0.01}}, {"quantity": "saddle's energy from the gas", "definition": "The energy of the saddle less that of the reactants apart. It's negative where the saddle lies below the gas's level.", "eV": {"r²SCAN+rVV10": 0.09, "HSE06-D3(BJ)": 0.15, "rev-vdW-DF2": 0.31, "RPBE": 1.35, "ωB97M-V": 0.13, "r²SCAN+rVV10 on a finer k-mesh": 0.09}, "agreement": "The slab's 4 methods with dispersion agree on the sign, and span 0.22 eV. RPBE, without dispersion, has the same sign as r²SCAN+rVV10.", "zero_point_term_to_add_eV": {"r²SCAN+rVV10": 0.03}}, {"quantity": "reverse barrier", "definition": "The energy of the saddle less that of the path's end.", "eV": {"r²SCAN+rVV10": 0.92, "HSE06-D3(BJ)": 0.91, "rev-vdW-DF2": 0.82, "RPBE": 0.86, "ωB97M-V": 0.96, "r²SCAN+rVV10 on a finer k-mesh": 0.92}, "agreement": "The slab's 4 methods with dispersion span 0.14 eV, or 15% of r²SCAN+rVV10's value.", "zero_point_term_to_add_eV": {"r²SCAN+rVV10": -0.01}}, {"quantity": "largest rise", "definition": "Each method's own largest rise from one state to a later one, between the reactants and the products, among the states that it calculated. In r²SCAN+rVV10 it's from the adsorbed complex to the saddle.", "eV": {"r²SCAN+rVV10": 0.61, "HSE06-D3(BJ)": 0.72, "rev-vdW-DF2": 0.71, "RPBE": 1.35, "ωB97M-V": 0.66, "r²SCAN+rVV10 on a finer k-mesh": 0.61}, "agreement": "The slab's 4 methods with dispersion span 0.11 eV, or 18% of r²SCAN+rVV10's value.", "zero_point_term_to_add_eV": {"r²SCAN+rVV10": 0.01}}, {"quantity": "adsorption energy", "definition": "The energy of the adsorbed complex less that of the reactants apart. It's negative where the gas binds, before it reacts. Only places near the reacting sites were searched.", "eV": {"r²SCAN+rVV10": -0.52, "HSE06-D3(BJ)": -0.57, "rev-vdW-DF2": -0.4, "RPBE": 0.32, "ωB97M-V": -0.54, "r²SCAN+rVV10 on a finer k-mesh": -0.52}, "agreement": "The slab's 4 methods with dispersion agree on the sign, and span 0.17 eV, or 33% of r²SCAN+rVV10's value. RPBE, without dispersion, has the opposite sign to r²SCAN+rVV10.", "zero_point_term_to_add_eV": {"r²SCAN+rVV10": 0.01}}, {"quantity": "reaction energy", "definition": "The energy of the products apart less that of the reactants apart. It's negative where the step releases energy. The surface after was relaxed from this path's end, and may not be in its lowest form.", "eV": {"r²SCAN+rVV10": -0.36, "HSE06-D3(BJ)": -0.33, "rev-vdW-DF2": -0.26, "RPBE": -0.13, "ωB97M-V": -0.35, "r²SCAN+rVV10 on a finer k-mesh": -0.36}, "agreement": "The slab's 4 methods with dispersion agree on the sign, and span 0.10 eV, or 28% of r²SCAN+rVV10's value. RPBE, without dispersion, has the same sign as r²SCAN+rVV10.", "zero_point_term_to_add_eV": {"r²SCAN+rVV10": 0.01}}, {"quantity": "reaction energy before anything leaves", "definition": "The energy of the path's end less that of the reactants apart.", "eV": {"r²SCAN+rVV10": -0.83, "HSE06-D3(BJ)": -0.76, "rev-vdW-DF2": -0.5, "RPBE": 0.49, "ωB97M-V": -0.83, "r²SCAN+rVV10 on a finer k-mesh": -0.83}, "agreement": "The slab's 4 methods with dispersion agree on the sign, and span 0.33 eV, or 40% of r²SCAN+rVV10's value. RPBE, without dispersion, has the opposite sign to r²SCAN+rVV10.", "zero_point_term_to_add_eV": {"r²SCAN+rVV10": 0.04}}, {"quantity": "desorption energy of what leaves", "definition": "The energy of the products apart less that of the path's end. It includes the surface's relaxation afterwards, and no barrier to it was searched for.", "eV": {"r²SCAN+rVV10": 0.47, "HSE06-D3(BJ)": 0.43, "rev-vdW-DF2": 0.24, "RPBE": -0.62, "ωB97M-V": 0.49, "r²SCAN+rVV10 on a finer k-mesh": 0.47}, "agreement": "The slab's 4 methods with dispersion agree on the sign, and span 0.25 eV, or 53% of r²SCAN+rVV10's value. RPBE, without dispersion, has the opposite sign to r²SCAN+rVV10.", "zero_point_term_to_add_eV": {"r²SCAN+rVV10": -0.02}}], "rate_constants": {"about": "log₁₀ of rates in s⁻¹ over one saddle at one site, by harmonic transition-state theory. Each takes its method's energies, and r²SCAN+rVV10's quantum vibrations of the atoms that the zero-point terms cover, with those under 50 cm⁻¹ raised to that. The spread is that of the methods with dispersion. It isn't the whole error, since tunnelling, other paths, anharmonic motion and the other atoms' entropy are left out. None is given where a barrier is too low for the theory, or from a molecule that the method binds by under 3kT. They haven't been checked against measurements, and aren't rates of growth or etching.", "tables": [{"of": "From the gas over the saddle. It's for a free site and an ideal gas at 1 Torr, and holds while adsorbed molecules mostly desorb again. None is given where they would mostly fill the site.", "rates": [{"celsius": 150, "log10_per_second": {"r²SCAN+rVV10": -1.8, "HSE06-D3(BJ)": -2.4, "rev-vdW-DF2": -4.4, "RPBE": -16.8, "ωB97M-V": -2.2}, "spread_in_decades": 2.6}, {"celsius": 250, "log10_per_second": {"r²SCAN+rVV10": -1.4, "HSE06-D3(BJ)": -1.9, "rev-vdW-DF2": -3.5, "RPBE": -13.5, "ωB97M-V": -1.7}, "spread_in_decades": 2.1}, {"celsius": 350, "log10_per_second": {"r²SCAN+rVV10": -1.1, "HSE06-D3(BJ)": -1.6, "rev-vdW-DF2": -2.9, "RPBE": -11.3, "ωB97M-V": -1.4}, "spread_in_decades": 1.8}]}, {"of": "From the adsorbed complex over the saddle. The molecule can desorb instead, so this doesn't rank gases by how readily they react.", "rates": [{"celsius": 150, "log10_per_second": {"r²SCAN+rVV10": 3.7, "HSE06-D3(BJ)": 2.4, "rev-vdW-DF2": 2.6, "RPBE": null, "ωB97M-V": 3.1}, "spread_in_decades": 1.3}, {"celsius": 250, "log10_per_second": {"r²SCAN+rVV10": 5.1, "HSE06-D3(BJ)": 4.1, "rev-vdW-DF2": 4.2, "RPBE": null, "ωB97M-V": 4.6}, "spread_in_decades": 1.0}, {"celsius": 350, "log10_per_second": {"r²SCAN+rVV10": 6.0, "HSE06-D3(BJ)": 5.2, "rev-vdW-DF2": 5.2, "RPBE": null, "ωB97M-V": 5.6}, "spread_in_decades": 0.8}]}, {"of": "Backwards from the path's end over the saddle. The molecule can desorb instead, so this doesn't rank gases by how readily they react.", "rates": [{"celsius": 150, "log10_per_second": {"r²SCAN+rVV10": 1.1, "HSE06-D3(BJ)": 1.1, "rev-vdW-DF2": 2.3, "RPBE": null, "ωB97M-V": 0.6}, "spread_in_decades": 1.7}, {"celsius": 250, "log10_per_second": {"r²SCAN+rVV10": 3.1, "HSE06-D3(BJ)": 3.2, "rev-vdW-DF2": 4.1, "RPBE": null, "ωB97M-V": 2.7}, "spread_in_decades": 1.4}, {"celsius": 350, "log10_per_second": {"r²SCAN+rVV10": 4.5, "HSE06-D3(BJ)": 4.6, "rev-vdW-DF2": 5.3, "RPBE": null, "ωB97M-V": 4.2}, "spread_in_decades": 1.1}]}]}, "states": {"about": "All of these are r²SCAN+rVV10's, unless a key names another method. An atom's number is its place in the cell, and a bonded neighbour is any atom within about 1.3 times the sum of the covalent radii, which at a saddle can be a mere contact. Energies count from the surface before the step, with any arriving gas far away. An imaginary wavenumber is from DFT's curvature along a direction that the optimiser's model gave, so its size is a lower limit. A slab's gap and edges are those of the whole thin slab at its k-points, surface states and underside included, so they aren't the material's own. Where a molecule has no bound empty level, its LUMO is a state of its box. The dipole is the whole cell's, and is positive where its positive end is on top.", "in_order": [{"state": "the surface before the step", "is": "a minimum", "lengths_Å": {"F58–Hf101": 1.88}, "bonded_neighbours_Å": {"F58": "Hf101 1.88", "Hf101": "F58 1.88, F29 1.88, F81 2.06, F43 2.08, F40 2.08, F64 2.14"}, "bader_charges_e": {"F58": -0.68, "Hf101": 2.89}, "gap_eV": {"r²SCAN+rVV10": 6.51, "HSE06-D3(BJ)": 8.09}, "band_edges_from_the_vacuum_eV": {"r²SCAN+rVV10": {"highest_filled": -10.42, "lowest_empty": -3.9}, "HSE06-D3(BJ)": {"highest_filled": -11.54, "lowest_empty": -3.45}}, "dipole_e_Å": 0.31}, {"state": "the arriving gas", "is": "a molecule of SiCl₄", "lengths_Å": {"Si106–Cl110": 2.02}, "bonded_neighbours_Å": {"Si106": "Cl110 2.02, Cl107 2.02, Cl108 2.02, Cl109 2.02", "Cl110": "Si106 2.02"}, "bader_charges_e": {"Si106": 3.03, "Cl110": -0.76}, "homo_lumo_gap_eV": {"r²SCAN+rVV10": 7.08, "HSE06-D3(BJ)": 7.89}}, {"state": "the adsorbed complex", "is": "a minimum off the path, the lowest that was found with the gas whole, which may lie at another site", "energy_eV": -0.52, "lengths_Å": {"Si106–Cl110": 2.05, "Cl110–Hf90": 3.67, "Cl110–Hf99": 3.99}, "bonded_neighbours_Å": {"Hf90": "F44 1.87, F42 2.05, F45 2.07, F40 2.11, F79 2.11, F4 2.15, F32 2.15", "Hf99": "F46 1.87, F71 2.02, F25 2.06, F75 2.09, F7 2.11, F20 2.16, F54 2.21", "Si106": "Cl108 2.01, Cl107 2.01, Cl109 2.03, Cl110 2.05", "Cl110": "Si106 2.05"}, "bader_charges_e": {"Hf90": 2.9, "Hf99": 2.91, "Si106": 3.03, "Cl110": -0.75, "sum over the atoms from the gas": 0.04}, "gap_eV": {"r²SCAN+rVV10": 4.96, "HSE06-D3(BJ)": 6.09}, "dipole_e_Å": 0.48}, {"state": "the path's start", "is": "a minimum", "energy_eV": -0.45, "lengths_Å": {"Cl110–Hf101": 2.83, "Si106–F58": 3.09, "Si106–Cl110": 2.1, "F58–Hf101": 1.89}}, {"state": "the saddle", "is": "a saddle", "energy_eV": 0.09, "lengths_Å": {"Cl110–Hf101": 2.53, "Si106–F58": 1.85, "Si106–Cl110": 2.37, "F58–Hf101": 2.09}, "angles_deg": {"Si106–Cl110–Hf101": 90, "F58–Hf101–Cl110": 67, "Cl110–Si106–F58": 74, "Hf101–F58–Si106": 123}, "imaginary_wavenumber_per_cm": 49, "bonded_neighbours_Å": {"F58": "Si106 1.85, Hf101 2.09", "Hf101": "F29 1.87, F43 2.05, F58 2.09, F81 2.10, F64 2.11, F40 2.11, Cl110 2.53", "Si106": "F58 1.85, Cl109 2.03, Cl108 2.03, Cl107 2.06, Cl110 2.37", "Cl110": "Si106 2.37, Hf101 2.53"}, "bader_charges_e": {"F58": -0.82, "Hf101": 2.86, "Si106": 3.03, "Cl110": -0.66}, "gap_eV": {"r²SCAN+rVV10": 4.31, "HSE06-D3(BJ)": 5.45}, "dipole_e_Å": 0.32}, {"state": "the path's end", "is": "a minimum", "energy_eV": -0.83, "lengths_Å": {"Cl110–Hf101": 2.37, "Si106–F58": 1.63, "Si106–Cl110": 3.98, "F58–Hf101": 2.31}, "bonded_neighbours_Å": {"F58": "Si106 1.63, Hf101 2.31", "Hf101": "F29 1.88, F43 2.07, F81 2.09, F64 2.10, F40 2.18, F58 2.31, Cl110 2.37", "Si106": "F58 1.63, Cl107 1.99, Cl109 2.00, Cl108 2.00", "Cl110": "Hf101 2.37"}, "bader_charges_e": {"F58": -0.87, "Hf101": 2.83, "Si106": 3.13, "Cl110": -0.63}, "gap_eV": {"r²SCAN+rVV10": 5.08, "HSE06-D3(BJ)": 6.23}, "dipole_e_Å": 0.79}, {"state": "the surface after the step", "is": "a minimum", "lengths_Å": {"Cl110–Hf101": 2.32}, "bonded_neighbours_Å": {"Hf101": "F29 1.88, F81 2.06, F43 2.07, F40 2.08, F64 2.13, Cl110 2.32", "Cl110": "Hf101 2.32"}, "bader_charges_e": {"Hf101": 2.8, "Cl110": -0.6}, "gap_eV": {"r²SCAN+rVV10": 5.26, "HSE06-D3(BJ)": 6.4}, "band_edges_from_the_vacuum_eV": {"r²SCAN+rVV10": {"highest_filled": -9.15, "lowest_empty": -3.89}, "HSE06-D3(BJ)": {"highest_filled": -9.83, "lowest_empty": -3.43}}, "dipole_e_Å": 0.33}, {"state": "the leaving gas", "is": "a molecule of SiCl₃F", "lengths_Å": {"Si106–F58": 1.57}, "bonded_neighbours_Å": {"F58": "Si106 1.57", "Si106": "F58 1.57, Cl107 2.01, Cl109 2.01, Cl108 2.01"}, "bader_charges_e": {"F58": -0.86, "Si106": 3.14}, "homo_lumo_gap_eV": {"r²SCAN+rVV10": 7.46, "HSE06-D3(BJ)": 8.19}}]}, "structures": {"about": "Positions in Å of the reacting groups and the atoms that hold them, with the vacuum along +z. The minima and saddles are r²SCAN+rVV10's. The slab is periodic in its plane, so two bonded atoms may be printed a cell apart.", "the path's start": "F29 11.52 6.33 16.36; F40 10.26 8.64 15.70; F43 10.90 7.37 13.73; F58 8.50 6.92 16.56; F64 8.47 6.86 13.83; F81 10.46 4.92 14.15; Hf101 9.93 6.57 15.37; Si106 8.43 4.47 18.44; Cl107 8.55 2.74 19.47; Cl108 6.54 5.03 18.12; Cl109 9.50 5.89 19.38; Cl110 9.36 4.09 16.60", "the saddle": "F29 11.51 6.23 16.29; F40 10.22 8.61 15.64; F43 10.91 7.29 13.71; F58 8.73 7.11 16.96; F64 8.46 6.98 13.89; F81 10.50 4.90 14.15; Hf101 9.92 6.54 15.34; Si106 8.03 5.91 18.18; Cl107 7.00 4.27 18.87; Cl108 6.69 7.35 18.66; Cl109 9.76 5.90 19.24; Cl110 8.52 4.64 16.24", "the path's end": "F29 11.17 6.27 16.58; F40 10.18 8.56 15.58; F43 10.95 7.18 13.74; F58 8.39 7.42 16.81; F64 8.48 7.12 13.82; F81 10.64 4.86 14.19; Hf101 9.81 6.43 15.29; Si106 8.17 7.80 18.38; Cl107 6.28 7.38 18.83; Cl108 8.65 9.74 18.55; Cl109 9.46 6.64 19.39; Cl110 8.35 4.67 15.93"}, "run_times": ["search for a molecule's low forms with the learned potential OrbMol-v2, 2 runs (5 atoms): 13 to 18 s each on 8 vCPUs (AMD EPYC).", "search for the step's paths with the learned potential PET-MAD and D3(BJ) (110 atoms): 5,170 s on 16 vCPUs (AMD EPYC).", "r²SCAN+rVV10 relaxation, with the learned potential PET-MAD choosing the steps, 12 runs (105 to 110 atoms): 44 to 203 s each on 16 vCPUs (AMD EPYC, Intel Xeon).", "r²SCAN+rVV10 single point, with a search for lower electronic states, 18 runs (105 to 110 atoms): 84 to 520 s each on 16 vCPUs (AMD EPYC, Intel Xeon, Intel Xeon 6975P-C).", "r²SCAN+rVV10 relaxation of a molecule in the DFT code, with the learned potential PET-MAD choosing the steps, 3 runs (5 atoms): 16 to 53 s each on 8 vCPUs (AMD EPYC, Intel Xeon).", "r²SCAN+rVV10 single point of a molecule in the DFT code, with a search for lower electronic states, 9 runs (5 atoms): 22 to 55 s each on 8 vCPUs (AMD EPYC, Intel Xeon).", "r²SCAN+rVV10 search for saddles and their ends in the DFT code, with the learned potential PET-MAD choosing the steps (110 atoms): 2,392 s on 16 vCPUs (Intel Xeon).", "rev-vdW-DF2 single point of a molecule in the DFT code, with a search for lower electronic states, 4 runs (5 atoms): 15 to 26 s each on 8 vCPUs (AMD EPYC).", "RPBE single point of a molecule in the DFT code, with a search for lower electronic states, 4 runs (5 atoms): 8 to 12 s each on 8 vCPUs (AMD EPYC).", "HSE06-D3(BJ) single point of a molecule in the DFT code, with a search for lower electronic states, 4 runs (5 atoms): 16 to 29 s each on 8 vCPUs (AMD EPYC).", "ωB97M-V single point of a molecule in the DFT code, with a search for lower electronic states, 4 runs (5 atoms): 55 to 99 s each on 8 vCPUs (AMD EPYC).", "rev-vdW-DF2 single point, with a search for lower electronic states, 3 runs (105 atoms): 50 to 75 s each on 16 vCPUs (AMD EPYC).", "RPBE single point, with a search for lower electronic states, 3 runs (105 atoms): 32 to 46 s each on 16 vCPUs (AMD EPYC).", "HSE06-D3(BJ) single point, with a search for lower electronic states, 3 runs (105 atoms): 19 to 21 s each on one H200.", "ωB97M-V single point, with a search for lower electronic states, 3 runs (105 atoms): 39 to 47 s each on one H200.", "rev-vdW-DF2 single points on 4 structures in the DFT code, with a search for lower electronic states (110 atoms): 361 s on 16 vCPUs (Intel Xeon).", "RPBE single points on 4 structures in the DFT code, with a search for lower electronic states (110 atoms): 352 s on 16 vCPUs (Intel Xeon).", "HSE06-D3(BJ) single points on 4 structures in the DFT code, with a search for lower electronic states (110 atoms): 2,506 s on 16 vCPUs (AMD EPYC).", "ωB97M-V single points on 4 structures in the DFT code, with a search for lower electronic states (110 atoms): 10,078 s on 16 vCPUs (Intel Xeon).", "r²SCAN+rVV10 single points on 4 structures in the DFT code, with a search for lower electronic states (110 atoms): 1,552 s on 16 vCPUs (Intel Xeon).", "r²SCAN+rVV10 force constants by finite differences in the DFT code, 5 runs (105 to 110 atoms): 620 to 1,455 s each on 16 vCPUs (AMD EPYC, Intel Xeon).", "r²SCAN+rVV10 force constants by finite differences in the DFT code, 2 runs (5 atoms): 74 to 100 s each on 8 vCPUs (AMD EPYC).", "search for bound states with the learned potential PET-MAD and D3(BJ) (110 atoms): 288 s on 16 vCPUs (Intel Xeon).", "search for low forms with the learned potential PET-MAD and D3(BJ) (105 atoms): 1,196 s on 16 vCPUs (AMD EPYC).", "r²SCAN+rVV10 relaxation of a molecule in the DFT code, with the learned potential OrbMol-v2 choosing the steps, 2 runs (5 atoms): 16 to 17 s each on 16 vCPUs (AMD EPYC)."]}